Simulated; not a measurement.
{"formula": "CdZn4Se4S", "space_group": "Imm2", "property": "point defect", "of": {"defect": "Al on Zn's site", "site": ["Zn", "4d", 0, 0.4007, 0.0198]}, "method": {"name": "DD-RSH-CAM supercell at one k-point, with the atoms held where r²SCAN left them after a search in PBEsol, and corrected for its size", "program": "VASP 6.6.1, with our DFT code for the band gap and the permittivities, and pydefect 0.10.1 for the correction", "known_error": "Seventeen donors' levels were 0.19 eV from measured ones on average, but the six deeper than 0.1 eV were 0.4 off and the worst 1.7."}, "notes": ["Only the nearest neighbours are listed, so longer bonds may be left out.", "A shallow level's depth isn't the hybrid's own, since the model takes its mass and permittivity from the study in r²SCAN.", "The remaining notes are on the crystal's structure and ground state.", "The gap in r²SCAN is typically 20 to 30% too narrow, by our tests."], "caution": "Some of these results are doubtful; see the notes after them.", "values": {"host_band_gap_eV": 2.91, "stable_charges": [1, 0], "transition_levels": [{"charges": "+1/0", "above_valence_band_eV": 2.88, "below_conduction_band_eV": 0.02, "kind": "shallow donor"}]}, "structure": {"cell": {"a": 4.03, "b": 20.11, "c": 5.722}, "sites": [["Cd", "2a", 0, 0, 0], ["Zn", "4d", 0, 0.203, 0.0213], ["Zn", "4d", 0, 0.4007, 0.0198], ["Se", "4d", 0, 0.105, 0.2758], ["Se", "4d", 0, 0.3016, 0.2743], ["S", "2b", 0, 0.5, 0.2309]], "relaxed_in": "r²SCAN", "starting_structure": "a calculated one from the Materials Project"}, "ground_state": {"method": "r²SCAN", "program": "our DFT code", "energy_above_hull_meV_per_atom": 13, "magnetic_order": "none"}, "notes_on_the_results": {"notes": ["Charges from +1 to −1 were calculated, in a supercell of 50 atoms whose images lie 9.9 Å apart. There, at one mean-value k-point, away from Γ, VASP relaxed ten defect structures with PBEsol, and then, with r²SCAN, the best at each charge that the defect held. A relaxation stops, often at its first step in the second functional, once it is predicted to gain under 4 meV more in the first or 8 meV in the second, and that gain is counted. One that runs out of steps may have up to 50 meV left. The size correction (after Kumagai and Oba) uses a static permittivity of 9.5. Of two sites it is on the one that is lowest at a charge of +1, by 0.07 eV in PBEsol. Its other charges were started only there, and on another site its levels may differ.", "VASP then ran DD-RSH-CAM on three of the defect's structures and on the perfect cell, with the atoms held. Those are the states that were stable in r²SCAN or might become so, and the hybrid hasn't tested any other charge. The valence-band top is the perfect cell's highest level, moved by r²SCAN's step from its k-point to the true top, and the gap of 2.9 eV is DD-RSH-CAM's by our DFT code. DD-RSH-CAM's share of exact exchange falls from 100% at short range to 16% at long range, which is the inverse of the crystal's electronic permittivity, and is half way between at 0.4 Å.", "As the Fermi level rises through the gap, the defect's charge goes from +1 to 0. (+1/0) is shallow: no deeper state of its electron was found, and a hydrogen-like model with a calculated band mass of 0.14 free-electron masses binds it by roughly 0.022 eV. No negative state was found to be stable in the gap.", "Counting from the valence-band top, the study from r²SCAN's energies, in HSE06's gap of 2.3 eV, has (+1/0) shallow, about 0.022 eV from the conduction-band bottom by a hydrogen-like model.", "At a charge of +1, it has 1 S at 2.27 Å and 3 Se at 2.40 Å, where Zn had 1 S at 2.33 Å and 3 Se at 2.46 Å.", "In DD-RSH-CAM some of the charge is in a band at a charge of 0, so that state is left out.", "At a charge of −1 the extra electrons spread widely from each of the search's usual starting structures that settled in PBEsol, whose conduction band lies too low. So three distorted starting structures were relaxed again at a k-point where that band lies 0.47 eV higher. The lowest structure that kept those electrons localised was relaxed in r²SCAN at the usual k-point, and kept them there too.", "These further numbers aren't settled. A state at a charge of 0 isn't counted, since some of the charge is in a band. If it is counted, then by DD-RSH-CAM's own states, at +1, 0 and −1, (+1/0) lies 0.56 eV inside the conduction band. The energy of so spread an electron depends on the cell. At its one k-point, the perfect crystal's lowest empty level lies 1.07 eV above the conduction-band bottom, and the electron gains up to 0.28 eV by exchange with itself."]}, "run_times": {"this_property": ["Our DFT code, r²SCAN DFPT permittivity and Born charges with their ground state (10 atoms, 60 k-points, 405-point k-mesh for the density and further k-points of its own for the field's response): 77 s on 16 vCPUs (AMD EPYC).", "Our DFT code, RPA@r²SCAN dielectric matrix at one q-point with its ground state (10 atoms, 9 k-points, 967 empty bands, 150 eV screening cutoff): 58 s on 16 vCPUs (AMD EPYC).", "Our DFT code, DD-RSH-CAM single point (10 atoms, 48 k-points): 68 s on 16 vCPUs (AMD EPYC).", "Our DFT code, r²SCAN single point (10 atoms, 40 k-points): 6 s on 4 vCPUs (AMD EPYC 9R45).", "Our DFT code, HSE06 single point (10 atoms, 48 k-points): 54 s on 16 vCPUs (Intel Xeon).", "Our DFT code, r²SCAN single point with band energies (10 atoms, 100 k-points, bands at 4 k-points): 33 s on 4 vCPUs (Intel Xeon Platinum 8259CL).", "Our DFT code, r²SCAN DFPT Γ-point phonons, permittivity and Born charges with their ground state (10 atoms, 60 k-points, 405-point k-mesh for the density and further k-points of its own for the field's response): 6.5 min on 4 vCPUs (Intel Xeon 6975P-C).", "pydefect, finite-size charge corrections, 12 runs: 2 to 3 s each on 4 vCPUs (AMD EPYC), summing to 29 s.", "Its runs, timed or not, include those on the perfect crystal, and the semilocal search for the defect's structures."]}}